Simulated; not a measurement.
{"formula": "RbClO4", "space_group": "Pnma", "property": "dielectric response", "method": {"name": "r²SCAN perturbation theory, at 0 K", "program": "dft", "known_error": "In our tests against measurements, in r²SCAN, electronic permittivities of main-group and closed-shell compounds were typically 4% too high (65 crystals), and static ones under 20 were 4% off (85, mostly measured at room temperature)."}, "notes": ["The indices and the reflectance, at normal incidence, hold well below the gap and above the vibrations, and the polarisability is by Clausius and Mossotti's relation. A single permittivity is a mean over directions, and the single index and the reflectance follow from the mean electronic permittivity. The principal indices are listed lowest first, and the birefringence is their spread.", "Tensors have x along a and y in the plane of a and b, and a Born tensor is that of the atom at its site's listed position, with a row for each direction of the field. An element's sites are numbered in the structure's order.", "The listed frequencies are harmonic, at Γ and transverse, with each degenerate set given once. Stability away from Γ wasn't calculated.", "The remaining notes are on the crystal's structure and ground state.", "The gap in r²SCAN is typically 20 to 30% too narrow, by our tests."], "structure": {"cell": {"a": 9.263, "b": 5.772, "c": 7.482}, "sites": [["Rb", "4c", 0.182, 0.25, 0.1608], ["Cl", "4c", 0.0685, 0.25, 0.6901], ["O", "4c", 0.1859, 0.25, 0.5623], ["O", "4c", 0.4312, 0.25, 0.9005], ["O", "8d", 0.0799, 0.0455, 0.8028]], "relaxed_in": "r²SCAN", "starting_structure": "a measured one from the Crystallography Open Database"}, "values": {"static_permittivity": 5.41, "electronic_permittivity": 2.17, "ionic_permittivity": 3.24, "refractive_index": 1.47, "principal_refractive_indices": [1.472, 1.474, 1.476], "birefringence": 0.004, "reflectance_below_the_gap": 0.037, "electronic_polarisability_Å3_per_formula_unit": 6.71, "static_permittivity_tensor": [[5.21, 0, 0], [0, 6.07, 0], [0, 0, 4.95]], "electronic_permittivity_tensor": [[2.17, 0, 0], [0, 2.18, 0], [0, 0, 2.17]], "born_charges_e": [{"site": "Rb", "mean": 1.28, "tensor": [[1.3, 0, -0.11], [0, 1.26, 0], [-0.09, 0, 1.27]]}, {"site": "Cl", "mean": 3.24, "tensor": [[3.18, 0, 0.14], [0, 3.34, 0], [-0.01, 0, 3.22]]}, {"site": "O1", "mean": -1.12, "tensor": [[-1.3, 0, 0.51], [0, -0.78, 0], [0.58, 0, -1.26]]}, {"site": "O2", "mean": -1.09, "tensor": [[-1.6, 0, 0.51], [0, -0.71, 0], [0.5, 0, -0.94]]}, {"site": "O3", "mean": -1.16, "tensor": [[-0.78, 0.06, -0.08], [0.05, -1.55, 0.54], [-0.04, 0.52, -1.14]]}], "infrared_active_frequencies_cm-1": [49, 58, 62, 65, 88, 97, 97, 114, 119, 124, 126, 458, 460, 462, 614, 617, 618, 625, 633, 947, 947, 1080, 1102, 1110, 1136, 1186], "permittivity_that_each_adds": [0.47, 0.96, 0.1, 0.41, 0.03, 0.28, 0.06, 0.06, 0.17, 0.29, 0.1, 0.0, 0.0, 0.0, 0.02, 0.0, 0.02, 0.02, 0.0, 0.0, 0.0, 0.09, 0.08, 0.0, 0.07, 0.0], "other_optical_frequencies_cm-1": [35, 44, 44, 51, 51, 56, 66, 68, 79, 83, 84, 97, 99, 100, 102, 106, 107, 113, 115, 115, 118, 126, 456, 457, 459, 459, 461, 614, 618, 618, 619, 623, 626, 631, 947, 947, 1080, 1095, 1095, 1101, 1131, 1132, 1151], "highest_polar_longitudinal_frequency_cm-1": 1194}, "measured": ["Measured: refractive index 1.4701 (at 589 nm)."], "ground_state": {"method": "r²SCAN", "program": "dft", "energy_above_hull_meV_per_atom": 19, "magnetic_order": "none"}, "notes_on_the_results": {"notes": ["Of the 3.24 that the ions add to the mean permittivity, 0.96 comes from the vibration at 58 cm⁻¹ (kinetic energy 62% O and 30% Rb), 0.47 from that at 49 cm⁻¹ (78% O and 13% Rb) and 0.41 from that at 65 cm⁻¹ (61% O, 26% Rb and 12% Cl). The polar vibrations' mean frequency, weighted by what each adds and taken over inverse squares, is 68 cm⁻¹.", "The lowest optical vibration's kinetic energy is 54% O, 31% Rb and 14% Cl, and the highest one's 55% O and 45% Cl.", "The structure's symmetry forbids piezoelectricity."]}, "run_times": {"this_property": ["r²SCAN DFPT Γ-point phonons, permittivity and Born charges with their ground state (24 atoms, 24 k-points, further k-points of its own for the field's response): 58 s on 16 vCPUs (AMD EPYC)."]}}